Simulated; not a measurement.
{"material": "amorphous SiO₂/largely crystalline HfO₂ with an oxide layer of 50% Ga and 50% Mo", "family": "dipole layers between amorphous silica and largely crystalline hafnia", "design": {"dopant": "Ga", "codopant": "Mo", "share": 50}, "added_cations_1e14_per_cm2": {"Ga": 3.63, "Mo": 3.63}, "method": "Learned potentials made this structure. NEP89 quenched the two films, and PET-MAD relaxed them, and then, with every mass set to 25 u, melted the middle of the stack at 5000 K, held it at 3200 K for 4.5 ps, cooled it to 1400 K in 9 ps and then to 100 K, and relaxed it. r²SCAN at 500 eV (PAW, Γ point, dipole correction) then relaxed it for up to 12 steps, towards 0.12 eV/Å. Atoms tagged 0 stayed where the potentials put them, and those tagged 2 moved as one body. The undoped stacks' and crystalline oxides' values were calculated beforehand in the DFT code, with the same PAW files. A threshold shift is the vacuum step of a blank, which is the same stack with a layer of HfO₂, less this stack's.", "check_against_measurements": "This method missed its check: for six elements, differences between mean shifts were 0.32 V off, where 0.25 was allowed and predicting no change gives 0.44. That supports a large change's direction, and not its size. The other quantities are unchecked. No measured shift was compared for Ga. No measured shift was compared for Mo.", "limits": "There is no silicon channel, gate metal or fixed charge, and the layer was put at the interface by hand. The potentials have no explicit long-range electrostatics. PET-MAD's energies favour large dipoles more than r²SCAN's do, so it probably exaggerates differences between layers. The slab's free faces can set its gap. The melt's height is fixed by an assumed volume for each oxide, which the added thickness mostly repeats.", "note": "This is one small glass. Its step scatters from glass to glass by 0.6 to 1.2 V, depending on the layer, so only the mean of many is a prediction. A state's shares are as the DFT code divides it among the atoms, and another division would give other shares.", "zero_of_the_shifts": "The blank only adds HfO₂ to HfO₂, which should shift nothing, yet its vacuum step lies 0.26 ± 0.05 V from that of the stack with no layer, for an unknown cause. So the zero of these shifts is unsure by about that much, and those from the blank were mostly more negative than the measured ones.", "threshold_shift_of_all_cells_V": {"mean": -0.004, "standard_error": 0.075, "cells": 128, "mean_from_the_stack_with_no_layer": 0.261}, "r2SCAN": {"vacuum_step_hafnia_less_silica_eV": -1.88, "slab_gap_eV": 2.551, "highest_filled_state_shares": {"O": 0.94, "Si": 0.0, "Hf": 0.04, "Ga": 0.0, "Mo": 0.01}, "lowest_empty_state_shares": {"O": 0.39, "Si": 0.0, "Hf": 0.02, "Ga": 0.0, "Mo": 0.59}, "threshold_shift_V": 0.498, "largest_force_left_eV_per_angstrom": 0.097, "dopants": {"Ga": {"effective_coordination_number": 4.55, "oxygen_bond_angstrom": 1.921, "share_of_its_oxygens_on_Si": 0.0, "share_of_its_oxygens_on_Hf": 0.88}, "Mo": {"effective_coordination_number": 4.11, "oxygen_bond_angstrom": 1.794, "share_of_its_oxygens_on_Si": 0.06, "share_of_its_oxygens_on_Hf": 0.5}}, "Si_O_Si_bridges": 47, "oxygens_on_one_Si": 2, "O_O_bonds": 0}, "structure_from_the_learned_potentials": {"cell_angstrom": [10.5, 10.5, 30.0], "elements": "O O O O O O O O Si O Si O O O Si O Si O O Si O Si O O Si Si Si O O O Si O O O Si O Si O O O Si O O O O O O O O Si Si Si Si O Si O O O O Si O O Si O Si O Si O O O Si Si Hf O O Hf Hf O O O O Hf O O O O O Hf O Hf O O O O Hf O O Hf O Hf O Hf O O O O O O Hf O O O O Hf Hf Hf O Hf O O Hf O O O Hf O Hf O O O Hf Hf O O Hf O Hf O O O Hf O Hf O O Ga Mo O O O O O O Mo O O O Ga O Ga O O Mo O O O O Ga O Mo", "tags": "00101010110110110010100000011110010101010110100010100010111100111010101121212222121221211112112121121212221122221211212211212212212211211112121111111111111111111111111111", "positions_angstrom": [[5.346, 7.885, 5.659], [6.791, 5.822, 6.06], [0.506, 6.333, 11.725], [0.037, 2.566, 6.875], [7.62, 7.663, 17.144], [3.437, 4.273, 8.294], [6.297, 5.898, 12.293], [1.665, 0.792, 5.907], [3.845, 8.643, 11.55], [6.697, 0.888, 10.611], [1.586, 2.216, 6.669], [7.269, 4.862, 10.099], [0.477, 8.965, 10.86], [2.336, 8.826, 7.406], [7.338, 10.288, 9.57], [1.659, 3.298, 10.05], [7.77, 0.373, 6.508], [4.191, 5.452, 6.036], [7.041, 3.151, 12.112], [1.474, 7.513, 7.882], [4.98, 1.688, 12.46], [8.383, 5.905, 6.329], [7.542, 0.557, 8.103], [5.347, 9.317, 7.856], [9.937, 8.491, 6.119], [5.214, 8.133, 8.97], [2.143, 9.734, 6.044], [0.25, 3.575, 12.106], [8.729, 5.157, 12.303], [4.109, 8.008, 10.077], [10.001, 10.194, 11.163], [5.153, 6.782, 8.055], [8.458, 3.424, 8.195], [2.359, 1.865, 12.133], [2.932, 2.97, 9.109], [3.688, 10.236, 11.329], [5.375, 6.476, 6.458], [3.529, 9.523, 15.686], [8.534, 5.994, 7.954], [2.488, 7.896, 11.97], [9.028, 3.075, 6.697], [7.235, 0.596, 13.194], [9.863, 4.861, 9.95], [8.937, 9.77, 6.209], [10.179, 7.157, 16.555], [9.098, 7.178, 5.583], [3.725, 9.862, 5.603], [1.899, 6.135, 7.102], [8.835, 10.024, 10.08], [8.52, 4.809, 9.065], [7.278, 4.726, 11.731], [2.922, 4.879, 6.863], [5.168, 9.394, 6.227], [10.449, 7.977, 7.574], [8.153, 9.769, 13.545], [0.84, 8.941, 5.34], [6.582, 8.801, 9.731], [0.18, 1.156, 10.929], [9.51, 10.038, 12.691], [1.082, 2.447, 11.31], [6.382, 10.398, 5.794], [2.355, 1.893, 8.056], [1.244, 7.564, 10.987], [3.981, 2.164, 10.065], [6.556, 1.58, 12.09], [8.192, 1.866, 6.0], [3.755, 1.35, 11.483], [2.261, 3.598, 6.071], [1.619, 7.169, 9.454], [8.988, 4.465, 5.845], [10.143, 4.985, 11.55], [6.235, 7.329, 13.09], [3.955, 2.419, 24.235], [1.526, 0.717, 21.028], [2.666, 4.172, 24.605], [5.463, 7.766, 19.076], [1.29, 4.17, 23.135], [0.168, 9.421, 22.838], [7.947, 5.914, 22.644], [7.942, 9.416, 22.644], [3.077, 6.028, 15.251], [3.952, 9.419, 24.235], [4.163, 4.042, 20.533], [5.421, 5.92, 22.837], [5.106, 7.669, 24.656], [6.332, 4.765, 16.964], [2.694, 9.419, 22.652], [9.341, 8.877, 16.776], [2.974, 3.127, 15.149], [0.455, 4.247, 18.79], [5.96, 6.887, 14.64], [7.912, 7.668, 24.596], [6.829, 9.475, 19.049], [9.794, 8.955, 18.904], [1.289, 7.672, 23.136], [9.236, 7.647, 20.992], [2.661, 0.669, 24.606], [2.906, 9.498, 20.46], [1.526, 7.755, 20.932], [3.958, 5.919, 24.233], [6.771, 0.809, 20.966], [6.541, 4.17, 23.13], [4.095, 0.684, 20.779], [10.352, 7.672, 24.66], [5.108, 4.169, 24.657], [2.664, 7.672, 24.608], [1.324, 4.812, 16.963], [1.583, 4.182, 20.951], [9.2, 9.419, 24.227], [2.697, 5.923, 22.651], [0.17, 2.421, 22.839], [5.416, 9.421, 22.84], [6.668, 5.94, 19.137], [9.202, 2.42, 24.228], [5.55, 0.628, 19.335], [3.002, 6.03, 17.331], [5.104, 0.67, 24.659], [2.862, 2.413, 20.5], [7.91, 0.672, 24.592], [10.35, 0.67, 24.656], [8.224, 9.328, 20.528], [9.267, 0.538, 20.687], [7.913, 4.172, 24.605], [4.234, 5.936, 19.006], [6.533, 0.671, 23.127], [7.944, 2.428, 22.644], [0.17, 0.781, 19.286], [0.173, 5.922, 22.844], [10.355, 4.168, 24.658], [1.673, 5.985, 19.069], [1.287, 0.67, 23.134], [9.202, 5.918, 24.23], [8.222, 5.717, 15.462], [9.449, 2.819, 19.598], [6.536, 7.671, 23.126], [9.682, 5.72, 19.479], [2.976, 5.885, 20.604], [5.185, 1.654, 16.227], [4.242, 2.132, 18.719], [2.696, 2.417, 22.653], [8.002, 5.988, 20.582], [5.418, 2.421, 22.839], [5.555, 4.207, 18.948], [7.058, 4.049, 20.866], [4.041, 7.762, 20.61], [0.128, 7.397, 19.731], [2.334, 9.593, 16.872], [1.754, 10.035, 18.843], [7.501, 8.346, 13.016], [8.48, 9.604, 15.113], [0.443, 4.96, 14.462], [0.73, 9.626, 16.134], [6.742, 7.686, 20.953], [2.225, 4.692, 14.439], [2.366, 7.911, 17.519], [6.857, 2.384, 18.669], [1.45, 2.446, 18.995], [8.553, 2.468, 17.868], [9.502, 3.917, 17.234], [10.022, 5.383, 16.063], [4.319, 9.552, 18.795], [5.069, 7.137, 17.127], [3.74, 2.366, 16.716], [9.372, 0.827, 17.686], [3.96, 4.119, 17.396], [2.752, 4.754, 12.848], [2.497, 1.116, 16.929], [8.042, 2.291, 20.742], [4.988, 8.216, 12.579], [6.732, 6.362, 16.24]]}, "structure_after_r2SCAN": {"cell_angstrom": [10.5, 10.5, 30.0], "elements": "O O O O O O O O Si O Si O O O Si O Si O O Si O Si O O Si Si Si O O O Si O O O Si O Si O O O Si O O O O O O O O Si Si Si Si O Si O O O O Si O O Si O Si O Si O O O Si Si Hf O O Hf Hf O O O O Hf O O O O O Hf O Hf O O O O Hf O O Hf O Hf O Hf O O O O O O Hf O O O O Hf Hf Hf O Hf O O Hf O O O Hf O Hf O O O Hf Hf O O Hf O Hf O O O Hf O Hf O O Ga Mo O O O O O O Mo O O O Ga O Ga O O Mo O O O O Ga O Mo", "tags": "00101010110110110010100000011110010101010110100010100010111100111010101121212222121221211112112121121212221122221211212211212212212211211112121111111111111111111111111111", "positions_angstrom": [[5.346, 7.885, 5.659], [6.791, 5.822, 6.06], [0.342, 6.528, 11.681], [0.037, 2.566, 6.875], [7.691, 8.21, 17.149], [3.437, 4.273, 8.294], [6.319, 6.113, 12.232], [1.665, 0.792, 5.907], [3.787, 8.72, 11.505], [6.609, 0.984, 10.54], [1.586, 2.216, 6.669], [7.253, 4.953, 10.065], [0.521, 9.142, 10.76], [2.336, 8.826, 7.406], [7.296, 10.337, 9.578], [1.662, 3.347, 10.035], [7.77, 0.373, 6.508], [4.191, 5.452, 6.036], [6.869, 3.306, 12.048], [1.474, 7.513, 7.882], [4.948, 1.671, 12.465], [8.383, 5.905, 6.329], [7.542, 0.557, 8.103], [5.347, 9.317, 7.856], [9.937, 8.491, 6.119], [5.214, 8.133, 8.97], [2.143, 9.734, 6.044], [0.335, 3.761, 12.15], [8.682, 5.182, 12.305], [4.091, 8.036, 10.063], [10.011, 10.325, 11.153], [5.153, 6.782, 8.055], [8.458, 3.424, 8.195], [2.339, 1.96, 12.153], [2.932, 2.97, 9.109], [3.576, 10.298, 11.257], [5.375, 6.476, 6.458], [3.461, 10.215, 15.421], [8.534, 5.994, 7.954], [2.435, 7.973, 11.948], [9.028, 3.075, 6.697], [7.334, 0.82, 13.07], [9.847, 4.855, 9.969], [8.937, 9.77, 6.209], [10.316, 7.753, 16.51], [9.098, 7.178, 5.583], [3.725, 9.862, 5.603], [1.899, 6.135, 7.102], [8.772, 10.119, 10.169], [8.52, 4.809, 9.065], [7.221, 4.86, 11.693], [2.922, 4.879, 6.863], [5.168, 9.394, 6.227], [10.449, 7.977, 7.574], [8.185, 9.983, 13.48], [0.84, 8.941, 5.34], [6.562, 8.835, 9.75], [0.11, 1.328, 10.955], [9.596, 10.116, 12.699], [1.076, 2.574, 11.332], [6.382, 10.398, 5.794], [2.355, 1.893, 8.056], [1.189, 7.691, 10.947], [3.974, 2.198, 10.082], [6.5, 1.707, 12.006], [8.192, 1.866, 6.0], [3.707, 1.393, 11.49], [2.261, 3.598, 6.071], [1.596, 7.199, 9.458], [8.988, 4.465, 5.845], [10.107, 5.098, 11.557], [6.237, 7.545, 13.024], [4.057, 3.097, 24.154], [1.63, 1.396, 20.939], [2.768, 4.85, 24.524], [5.581, 8.429, 18.971], [1.391, 4.849, 23.054], [0.269, 10.099, 22.758], [8.049, 6.592, 22.564], [8.043, 10.094, 22.563], [3.164, 6.554, 15.13], [4.053, 10.097, 24.155], [4.255, 4.73, 20.498], [5.522, 6.598, 22.756], [5.208, 8.347, 24.575], [6.478, 5.302, 16.963], [2.795, 10.097, 22.572], [9.383, 9.398, 16.736], [3.016, 3.65, 15.127], [0.571, 4.916, 18.74], [5.984, 7.138, 14.587], [8.013, 8.346, 24.516], [6.941, 10.151, 18.957], [9.829, 9.569, 18.838], [1.39, 8.35, 23.056], [9.338, 8.32, 20.966], [2.762, 1.347, 24.526], [3.006, 10.159, 20.362], [1.628, 8.417, 20.863], [4.059, 6.597, 24.152], [6.871, 1.468, 20.902], [6.642, 4.848, 23.049], [4.195, 1.334, 20.7], [10.454, 8.35, 24.579], [5.21, 4.848, 24.577], [2.765, 8.35, 24.528], [1.441, 5.441, 16.893], [1.675, 4.859, 20.864], [9.302, 10.097, 24.147], [2.799, 6.601, 22.571], [0.272, 3.099, 22.758], [5.518, 10.099, 22.759], [6.773, 6.593, 19.083], [9.304, 3.098, 24.148], [5.658, 1.285, 19.268], [3.125, 6.671, 17.224], [5.205, 1.348, 24.579], [2.98, 3.085, 20.433], [8.012, 1.35, 24.512], [10.452, 1.348, 24.576], [8.33, 9.993, 20.446], [9.367, 1.206, 20.582], [8.015, 4.85, 24.525], [4.348, 6.586, 18.922], [6.635, 1.349, 23.047], [8.046, 3.106, 22.564], [0.305, 1.444, 19.201], [0.274, 6.6, 22.763], [10.456, 4.846, 24.578], [1.795, 6.664, 18.975], [1.389, 1.349, 23.054], [9.304, 6.596, 24.15], [8.35, 6.332, 15.432], [9.569, 3.512, 19.556], [6.638, 8.349, 23.046], [9.802, 6.385, 19.456], [3.083, 6.562, 20.518], [5.319, 2.339, 16.206], [4.382, 2.832, 18.7], [2.797, 3.095, 22.572], [8.108, 6.663, 20.517], [5.519, 3.099, 22.759], [5.671, 4.869, 18.926], [7.147, 4.721, 20.795], [4.148, 8.429, 20.5], [0.215, 8.067, 19.691], [2.387, 10.239, 16.722], [1.799, 10.599, 18.775], [7.485, 8.579, 12.972], [8.457, 9.937, 15.06], [0.504, 5.488, 14.396], [0.748, 10.272, 16.09], [6.845, 8.361, 20.859], [2.283, 5.208, 14.376], [2.532, 8.562, 17.351], [7.002, 3.017, 18.661], [1.583, 3.117, 18.913], [8.677, 3.134, 17.814], [9.612, 4.587, 17.206], [10.148, 5.987, 16.006], [4.425, 10.217, 18.703], [5.185, 7.729, 17.028], [3.851, 3.005, 16.686], [9.527, 1.526, 17.612], [4.067, 4.757, 17.316], [2.777, 5.161, 12.777], [2.671, 1.695, 16.979], [8.141, 2.946, 20.65], [4.95, 8.381, 12.544], [6.834, 6.886, 16.208]]}, "run_times": ["melt and quench of 2 cells with the learned potential PET-MAD, 64 runs (170 atoms): 2,516 to 6,238 s each on 4 vCPUs (AMD EPYC, Intel Xeon).", "r²SCAN relaxation, 128 runs (170 atoms): 104 to 777 s each on 16 vCPUs (AMD EPYC, Intel Xeon).", "HSE06 single point, 4 runs (170 atoms): 717 to 987 s each on 16 vCPUs (AMD EPYC, Intel Xeon)."]}